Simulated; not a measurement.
{"formula": "La5B2N6", "space_group": "C2/m", "property": "relaxed structure and formation energy", "method": {"name": "r²SCAN", "program": "dft", "known_error": "On compounds other than oxides and halides in our tests, it missed measured formation enthalpies by 0.06 eV per atom and volumes by 1.6% on average. Its competing phases and elements may have used any of our builds. Put on one zero, their energies agreed within 0.13 meV per atom in nine of ten, but about one magnetic run in fifty ended in another state."}, "notes": ["A learned potential took the relaxation's first steps, and DFT finished it. No distortion of lower symmetry was looked for, except any that an order of spins or orbitals brings, so the crystal may be unstable against one.", "The hull is built from a list of measured and predicted phases of these elements, in the same method. Most of those were relaxed by a learned potential and then loosely by DFT, which in a few left the potential's cell as it was.", "The states at the Fermi level are averaged over about 0.1 eV.", "A label such as La1 counts that element's sites, in the structure's order.", "The formation energy is relative to double hcp La, α-rhombohedral B and N₂ molecules.", "Our list of phases has no other structure of this formula, so none was compared."], "values": {"formation_energy_eV_per_atom": -1.536, "energy_above_hull_meV_per_atom": 0, "cohesive_energy_eV_per_atom": 6.21, "band_gap_eV": 0.0, "states_at_fermi_level_per_eV_per_atom": 0.09, "unenhanced_sommerfeld_coefficient_mJ_per_K2_per_mol_of_atoms": 0.22, "density_g_per_cm3": 6.56, "volume_Å3_per_atom": 15.58, "magnetic_order": "none", "dimensions_of_bonding": 3, "is_polar": false, "nearest_neighbours_Å": {"B–N": 1.47, "La–N": 2.49}, "neighbours": {"La1": "6 N (2 at 2.49 and 4 at 2.65 Å) and 12 La at 3.70 to 3.81 Å [LaN₆ octahedron]", "La2": "7 N at 2.51 to 2.78 Å, 2 B at 2.96 Å and 11 La at 3.70 to 3.89 Å", "La3": "6 N at 2.49 to 2.81 Å, 4 B (2 at 2.98 and 2 at 3.00 Å) and 10 La at 3.70 to 3.89 Å", "B": "2 N at 1.47 and 1.48 Å (121° apart) and 1 B at 1.81 Å", "N1 and N2": "1 B at 1.47 to 1.48 Å and 5 La at 2.49 to 2.78 Å", "N3": "6 La at 2.51 to 2.81 Å"}, "lowest_mixture_of_other_formulas": [{"formula": "La4B2N5", "space_group": "C2/m", "share_of_atoms": 0.846, "formation_energy_eV_per_atom": -1.528, "structure_is_from": "the Materials Project"}, {"formula": "LaN", "space_group": "I4mm", "share_of_atoms": 0.154, "formation_energy_eV_per_atom": -1.531, "structure_is_from": "our own calculations"}], "energy_above_that_mixture_meV_per_atom": -7}, "measured": ["Measured at an unlisted temperature: a = 12.595 Å, b = 3.685 Å, c = 9.094 Å and β = 106.04° (Jing and Meyer, Zeitschrift für anorganische und allgemeine Chemie, 2000; COD 1510744). The relaxed volume is 0.1% smaller. In the measured cell, the relaxed fractional coordinates put every atom within 0.04 Å of its measured place.", "Measured on La5B2N6 (monoclinic): density 6.55 g/cm³ (X-ray density).", "Measured: volume 15.60 Å³/atom (diffraction)."], "structure": {"cell": {"a": 12.561, "b": 3.699, "c": 9.051, "beta": 105.55}, "sites": [["La", "2a", 0, 0, 0], ["La", "4i", 0.3083, 0, 0.1816], ["La", "4i", 0.3751, 0, 0.6257], ["B", "4i", 0.0546, 0, 0.5888], ["N", "4i", 0.0258, 0, 0.7363], ["N", "4i", 0.1707, 0, 0.5824], ["N", "4i", 0.3438, 0, 0.922]], "relaxed_in": "r²SCAN", "before_relaxation": {"source": "a measured one from the Crystallography Open Database", "space_group": "C2/m", "cell": {"a": 12.595, "b": 3.685, "c": 9.094, "beta": 106.04}, "sites": [["La", "2a", 0, 0, 0], ["La", "4i", 0.3104, 0, 0.1855], ["La", "4i", 0.3757, 0, 0.6238], ["B", "4i", 0.0554, 0, 0.5852], ["N", "4i", 0.0262, 0, 0.74], ["N", "4i", 0.1725, 0, 0.5865], ["N", "4i", 0.3442, 0, 0.9217]]}}, "notes_on_the_results": {"notes": ["Through its 6 N, La1 shares edges with 12 La, and corners with 4 La (La–N–La 175°). Through its 7 N, La2 shares faces with 2 La, edges with 9 La, and corners with 7 La. Through its 6 N, La3 shares edges with 10 La, and corners with 5 La (La–N–La 171 to 178°). That count leaves out B.", "The LaN in the mixture lies 12 meV per atom below a measured form, which is in space group Fm-3m (COD 1537959).", "The relaxed crystal is itself among the listed phases, one from the Materials Project, and the Materials Project or the COD lists a sample in its space group.", "No lower state came from starting with parallel spins."]}, "run_times": {"relaxation_and_ground_state": ["r²SCAN single point, 5 runs (13 atoms): from 18 s (180 k-points, spin-polarised, light settings) to 39 s (480 k-points) on 4 vCPUs, summing to 2.0 min.", "r²SCAN relaxation (13 atoms, 200 k-points, 7 steps): 36 s on 4 vCPUs (Intel Xeon 6975P-C).", "r²SCAN single point with band energies (13 atoms, 225 k-points, bands at 314 k-points): 14 s on 16 vCPUs (AMD EPYC).", "Together these used 14 vCPU-minutes."]}}